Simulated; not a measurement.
{"formula": "Ca3Pt2Zn4", "space_group": "C2/m", "property": "Bader charges", "method": {"name": "r²SCAN, with Bader's analysis of the density", "program": "our DFT code", "known_error": "In our tests on over 100 crystals, our DFT code's and VASP's mean charges of an element differed by 0.01 e in the median, and by about 0.3 e at most, in perchlorates, where our DFT code's match a calculation with all the electrons."}, "notes": ["Sites are numbered by element in the order of the structure's list, and are given only where an element's atoms differ by 0.05 e or more.", "A Bader charge is not an oxidation state: in a salt it's usually smaller, and in an alloy it also counts how the atoms share the space.", "Our own script averages the atoms' charges, and gives any maximum of the density on a bond between two like atoms of a non-metal or metalloid to those atoms.", "Electrons between the atoms, as in an electride, count as an atom's unless the density has a maximum there.", "The values leave out spin–orbit coupling."], "structure": {"cell": {"a": 10.613, "b": 4.25, "c": 9.064, "beta": 113.64}, "sites": [["Ca", "2a", 0, 0, 0], ["Ca", "4i", 0.3676, 0, 0.3106], ["Pt", "4i", 0.3518, 0, 0.7111], ["Zn", "4i", 0.1317, 0, 0.4348], ["Zn", "4i", 0.2799, 0, 0.944]], "relaxed_in": "r²SCAN", "starting_structure": "a calculated one from the Alexandria database"}, "values": {"mean_charges_e": {"Ca": 1.39, "Pt": -1.58, "Zn": -0.25}, "charges_of_unlike_sites_e": {"Zn1": -0.05, "Zn2": -0.46}, "mean_basin_volumes_Å3": {"Ca": 14.1, "Pt": 30.8, "Zn": 20.8}}, "ground_state": {"method": "r²SCAN", "program": "our DFT code", "energy_above_hull_meV_per_atom": 73, "magnetic_order": "none"}, "run_times": {"this_property": ["Our DFT code, r²SCAN single point with Bader charges (9 atoms, 480 k-points): 13 s on 16 vCPUs (AMD EPYC)."]}}